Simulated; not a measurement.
{"formula": "La2NiIrZn4", "space_group": "Amm2", "property": "electric field gradients and quadrupole couplings", "method": {"name": "r²SCAN", "program": "our DFT code", "known_error": "These runs use's own PAW data, which differ from the ground state's."}, "notes": ["The gradients are for atoms at rest. Vzz is the tensor's principal value of largest size. A coupling is the size of eQVzz/h, for the isotope's tabulated quadrupole moment Q (Stone, IAEA, INDC(NDS)-0833, 2021). A site's number counts its element's sites in the structure's order.", "Spin–orbit coupling is left out, which can move the gradients at and beside Ir. In our tests it moved some heavy elements' by next to nothing, and Bi's in Bi₂Se₃ by over half."], "caution": "Some of these results are doubtful; see the notes after them.", "values": {"sites": {"La1": {"Vzz_1e21_V_per_m2": -6.03, "asymmetry": 0.07, "isotope": "139La", "quadrupole_coupling_size_MHz": 30.0, "highest_NQR_line_MHz": 6.43}, "La2": {"Vzz_1e21_V_per_m2": 5.21, "asymmetry": 0.35, "isotope": "139La", "quadrupole_coupling_size_MHz": 25.9, "highest_NQR_line_MHz": 5.49}, "Ni": {"Vzz_1e21_V_per_m2": 8.12, "asymmetry": 0.25, "isotope": "61Ni", "quadrupole_coupling_size_MHz": 31.8, "highest_NQR_line_MHz": 16.1}, "Ir": {"Vzz_1e21_V_per_m2": 37.3, "asymmetry": 0.74, "Vzz_axis": "along c (towards a neighbouring La)", "isotope": "191Ir", "quadrupole_coupling_size_MHz": 737, "highest_NQR_line_MHz": 401}, "Zn1": {"Vzz_1e21_V_per_m2": -3.69, "asymmetry": 0.93, "isotope": "67Zn", "quadrupole_coupling_size_MHz": 10.9, "highest_NQR_line_MHz": 2.91}, "Zn2": {"Vzz_1e21_V_per_m2": 3.25, "asymmetry": 0.09, "isotope": "67Zn", "quadrupole_coupling_size_MHz": 9.58, "highest_NQR_line_MHz": 2.87}}}, "structure": {"cell": {"a": 7.626, "b": 4.051, "c": 9.928}, "sites": [["La", "2a", 0, 0, 0], ["La", "2b", 0.5, 0, 0.1167], ["Ni", "2a", 0, 0, 0.2688], ["Ir", "2b", 0.5, 0, 0.8418], ["Zn", "4c", 0.1902, 0, 0.7181], ["Zn", "4c", 0.2916, 0, 0.3929]], "relaxed_in": "r²SCAN", "starting_structure": "a calculated one from the Open Quantum Materials Database"}, "ground_state": {"method": "r²SCAN", "program": "our DFT code", "energy_above_hull_meV_per_atom": 10, "magnetic_order": "none"}, "notes_on_the_results": {"notes": ["By Löwdin's projections in our DFT code, Ir's d orbitals hold 8.40 electrons, and dxy + dx²−y² − (dxz + dyz)/2 − dz² is +0.07, with z along the axis of Vzz. These counts move charge from anions to cations, so they compare only between sites with like neighbours, and to about 0.03 electron. A positive imbalance makes Vzz more positive, but uneven p orbitals, which aren't counted, often outweigh it.", "The gradient at Ir is less sure than the known error says.", "The gradient at Ni is less sure than the known error says. In our repeats of gradients over 0.3 × 10²¹ V/m² that passed our other checks, our DFT code's and VASP's sizes differed by over a quarter at 17 of 48 sites of Ni, against 4% of the sites of most other elements.", "At La1, La2, Ni, Zn1 and Zn2, a coarser mesh of k-points may change the gradient by up to a quarter, or by 0.04 × 10²¹ V/m² where it is small.", "Where the asymmetry is near 1, Vzz's sign and axis say little."]}, "run_times": {"this_property": ["Our DFT code, r²SCAN single point with electric field gradients (8 atoms, 2,880 k-points): 4.6 min on 4 vCPUs (Intel Xeon).", "Our DFT code, r²SCAN single point with electric field gradients on a coarser k-mesh as a check (8 atoms, 1,344 k-points): 4.2 min on 4 vCPUs (Intel Xeon).", "Our DFT code, r²SCAN single point (8 atoms, 600 k-points): 61 s on 4 vCPUs (AMD EPYC).", "Together these used 39 vCPU-minutes."]}}